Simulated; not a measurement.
{"formula": "C4H9NO2", "space_group": "C2/c", "property": "spin–orbit splittings at the band edges", "method": {"name": "r²SCAN with spin–orbit coupling", "program": "dft", "known_error": "In our tests on 11 semiconductors with no atom heavier than tellurium, r²SCAN's split-off energies were typically 5% under the measured ones (in Carrier and Wei, arXiv:cond-mat/0403409), while its gaps are usually too narrow, and its spin splittings have had only one test against measurement (Sakano et al., arXiv:1205.3005)."}, "notes": ["The bands, and so the gap, were made self-consistent with spin–orbit coupling, with no atom moved.", "The crystal has an inversion, which with time reversal keeps every level twofold, so no band's spins are split.", "Coordinates of k are in the reciprocal axes of the conventional cell.", "The remaining notes are on the crystal's structure and ground state.", "In a crystal of molecules, the gap in r²SCAN+rVV10 was typically 35 to 45% narrower than by G₀W₀ in our tests."], "structure": {"cell": {"a": 10.237, "b": 8.937, "c": 11.264, "beta": 93.02}, "sites": [["C", "8f", 0.1404, 0.172, 0.3825], ["C", "8f", 0.144, 0.4645, 0.6306], ["C", "8f", 0.1817, 0.0211, 0.2019], ["C", "8f", 0.2095, 0.0336, 0.3373], ["H", "8f", 0.0361, 0.1699, 0.3562], ["H", "8f", 0.0516, 0.1024, 0.8759], ["H", "8f", 0.1001, 0.3666, 0.67], ["H", "8f", 0.0969, 0.4346, 0.1629], ["H", "8f", 0.1268, 0.4591, 0.5341], ["H", "8f", 0.1504, 0.1761, 0.4793], ["H", "8f", 0.1727, 0.0993, 0.986], ["H", "8f", 0.1844, 0.2715, 0.3461], ["H", "8f", 0.1906, 0.199, 0.8616], ["O", "8f", 0.1153, 0.0878, 0.6637], ["O", "8f", 0.2261, 0.1239, 0.1387], ["N", "8f", 0.1519, 0.101, 0.8942]], "relaxed_in": "r²SCAN+rVV10", "starting_structure": "a measured one from the Crystallography Open Database"}, "values": {"r²SCAN_gap_without_the_coupling_eV": 5.5, "r²SCAN_gap_with_the_coupling_eV": 5.5, "valence_top_at": "zone-boundary point k = (1, 0, 0)", "conduction_bottom_at": "zone-boundary point k = (0.5, 0.5, 0)", "valence_spin_splitting_meV": 0, "valence_spin_splitting_coefficient_α_eV_Å": 0, "conduction_spin_splitting_meV": 0, "conduction_spin_splitting_coefficient_α_eV_Å": 0}, "ground_state": {"method": "r²SCAN+rVV10", "program": "dft", "energy_above_hull_meV_per_atom": 68, "magnetic_order": "none"}, "notes_on_the_results": {"notes": ["Without the coupling, neither edge is a threefold level that lies clear of the other bands, so no split-off energy is given."]}, "run_times": {"this_property": ["r²SCAN single point, 2 runs (64 atoms): 9 s (18 k-points) and 15 s (96 k-points) on 16 vCPUs (Intel Xeon).", "r²SCAN single point with band energies, 3 runs (64 atoms, 18 k-points): from 12 s (bands at 39 k-points) to 24 s (bands at 54 k-points) on 16 vCPUs (Intel Xeon), summing to 56 s.", "r²SCAN+SOC single point with band energies (64 atoms, 18 k-points, with a search for the band edges over many further k-points): 19 s on 16 vCPUs (Intel Xeon).", "Together these used 26 vCPU-minutes."]}}